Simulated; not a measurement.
{"formula": "CsSnSbS3", "space_group": "P2_1/m", "property": "Mössbauer parameters", "of": {"nucleus": "121Sb"}, "method": {"name": "r²SCAN+rVV10", "program": "dft", "known_error": "In our tests its isomer shifts missed 16 measured ones by 0.5 mm/s on average, and its quadrupole couplings missed 83 measured ones of various elements, three of them Sb's, by 10% in the median."}, "notes": ["The parameters are for atoms at rest. Velocities are for the γ ray of 37.13 keV. The coupling is eQVzz, for the ground level's tabulated quadrupole moment Q of −543 mb (Stone, IAEA, INDC(NDS)-0833, 2021).", "The isomer shift is against InSb, from the density at the nucleus by a straight line that is fitted to the measured shifts of 16 sites. In our tests that line put InSb itself at +0.47 mm/s, and not at zero. How well it ranks similar crystals hasn't been tested.", "Spin–orbit coupling is left out, which can move the gradients at and beside Sn and Sb. In our tests it moved some heavy elements' by next to nothing, and Bi's in Bi₂Se₃ by over half.", "The remaining notes are on the crystal's structure and ground state.", "The gap in r²SCAN+rVV10 is typically 20 to 30% too narrow, by our tests."], "caution": "The crystal's structure or ground state is in some doubt; see the notes after the results.", "values": {"sites": {"Sb": {"isomer_shift_mm_per_s": -4.87, "quadrupole_coupling_mm_per_s": 12.79, "Vzz_1e21_V_per_m2": -29.2, "asymmetry": 0.01, "Vzz_axis": "at 22° to its shortest bond (to S)"}}}, "structure": {"cell": {"a": 7.121, "b": 4.038, "c": 12.172, "beta": 82.99}, "sites": [["Cs", "2e", 0.1923, 0.25, 0.1495], ["Sn", "2e", 0.7526, 0.25, 0.483], ["Sb", "2e", 0.3776, 0.25, 0.7844], ["S", "2e", 0.1152, 0.25, 0.678], ["S", "2e", 0.4547, 0.25, 0.3838], ["S", "2e", 0.7325, 0.25, 1.0871]], "relaxed_in": "r²SCAN+rVV10", "starting_structure": "a calculated one from the Alexandria database"}, "ground_state": {"method": "r²SCAN+rVV10", "program": "dft", "energy_above_hull_meV_per_atom": 40, "magnetic_order": "none"}, "notes_on_the_results": {"notes": ["By Löwdin's projections, Sb's valence shell holds 1.76 s and 2.43 p electrons, of which the p orbital along the axis of Vzz holds 0.92 electrons, and the two across it 0.75 each on average. These counts move charge from anions to cations, so they compare only between sites with like neighbours, and to about 0.03 electron. In our tests an imbalance of under 0.2 electron followed the gradient poorly. In a few test crystals an s electron was worth about −19 mm/s of shift, and a p electron +1.", "The remaining notes are on the crystal's structure and ground state.", "The crystal's relaxation moved far from the starting structure.", "The crystal's strongest bonds, judged by their lengths, formed layers before its relaxation, and now form a three-dimensional network."]}, "run_times": {"this_property": ["r²SCAN+rVV10 single point with electric field gradients (12 atoms, 135 k-points): 19 s on 16 vCPUs (Intel Xeon).", "r²SCAN+rVV10 single point (12 atoms, 135 k-points): 23 s on 16 vCPUs (Intel Xeon).", "Together these used 11 vCPU-minutes."]}}